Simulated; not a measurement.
{"what": "The passage of one Sr atom through monolayer 1H-MoS₂ with a vacancy of one Mo and three of its S neighbours (cut from the upper face).", "series": ["Metals through monolayer 1H-MoS₂ with a vacancy of one Mo and three of its S neighbours (cut from the upper face) (the metal changes)", "Sr through openings in monolayer 1H-MoS₂ (the opening changes)"], "method": "Plane-wave PAW DFT in our DFT code, with a smooth cutoff about 450 eV, Gaussian smearing of 0.01 eV, a dipole correction and a search for lower electronic states at each minimum and top. Structures, and every value that names no other method, are from r²SCAN+rVV10 on Γ alone, at its own lattice constant. The values of HSE06+rVV10, rev-vdW-DF2, RPBE are single points at those structures, and not their own minima or saddles. HSE06's rVV10 has our DFT code's own fitted damping. RPBE has no dispersion. Each value under energies includes the change that r²SCAN+rVV10 gave on a Γ-centred 3×3 k-mesh. The periodic cell is neutral, with one guest, and the sheet free-standing, with no substrate, metal film or field. Energies are static, with no zero-point or thermal terms, and with collinear spin and no spin–orbit coupling.", "search": "The learned potential PET-MAD-S 1.6 proposed the structures: it dropped the atom on up to ten spots of each face (or of one, where they're alike) and put it at 16 random places in the sheet, all within 2.4 Å of the defect's middle, and relaxed 13 ways through, of which 1 had its minima relaxed in DFT. The minima and tops given here were then relaxed in r²SCAN+rVV10, with every atom free and the cell fixed, the tops by a climbing elastic band. The atom was also dropped into the widest channel, and straight over the potential's best landing, in r²SCAN+rVV10 itself. The path is the lowest over all those hops, which may be joined through copies by symmetry. Hops that looked far lower than the highest weren't climbed. No path was tried on which the atom stays behind in place of one of the sheet's, so a lower route may exist.", "lab_check": "The barriers are unchecked, as we found no measured one for a metal's passage through a known opening. Against related measurements, mostly on supported sheets or bulk crystals, r²SCAN+rVV10 missed two of our marks. Taking a top under the free atom's energy plus 0.3 eV as passable, it gave 4 of 5 reported outcomes (3 of them inferred with DFT's help), but not the only one that was blocked, Au at bilayer silica. For K on graphene it gave a binding 46% (0.46 eV) stronger, and a height just over 7% lower, than those on graphite, against marks of 25% and 7%. It met our marks on 6 bond lengths in graphene's holes (1.2% off on average; 4 are EXAFS fits of N-doped carbon powders) and on adatoms' sites and magnetism (5 of 6 right, but not Co's site).", "known_errors": "The search can miss a lower path or minimum. A second one, with other random starts and twice the effort, moved 5 of 58 random cases' barriers by over 0.1 eV: one down by 0.4 eV (53%), and four up by 8 to 14%. Another learned potential led DFT to a barrier over 0.1 eV lower in 2 of 27 (by 4 to 5%), and to such a deeper minimum in 1 of 28 (by 7% of its binding). Cells about twice as large moved 10 barriers by 0.05 eV on average (1.5% of their mean, but 45% of the smallest), and their binding energies by up to 7%, though the cases that depend most on the k-mesh weren't among them. In 4 cases VASP, on the same structures, differed by up to 0.02 eV in the barrier (at most 8%) and up to 0.13 eV in the binding energy (29% of that one).", "definitions": "A minimum counts if the guest has pulled none of the sheet's atoms from its place and lies within 3.2 Å of the defect's axis, or else only where no other was found. A landing is the lowest such one that an atom dropped from that side relaxed into, which can lie within the sheet, or at which the proposed paths stopped at over 2.1 Å from the middle on that side, if the way from there has the same top. A barrier is the path's top over that landing, so it leaves out the energy to get away again afterwards. The binding energy is the free atom's and the empty sheet's, less that of the deepest minimum that counts, which needn't lie on the path. A height is over the sheet's middle plane, as that lies about the atom. The solid metal is fcc Sr.", "empty_sheet": {"cell": "Mo26S51", "unstrained_lattice_constant_A": 3.172, "faces_are_alike": false, "widest_straight_channel_radius_to_the_nuclei_A": 1.73, "cell_moment_muB": {"r²SCAN+rVV10": 0.0, "HSE06+rVV10": 0.0, "rev-vdW-DF2": 0.0, "RPBE": 0.0}, "highest_filled_and_lowest_empty_level_from_the_upper_vacuum_eV": {"r²SCAN+rVV10": [-5.88, -4.88], "HSE06+rVV10": [-6.18, -4.74]}, "about": "This is the lowest form that was found from starts near the plain cut. One whose atoms have hopped to other sites could be lower.", "largest_move_as_the_opening_relaxed_A": 2.43, "rebuilt": "Its lowest form that was found, which is used here, has moved one S from a height of -1.6 to 0.8 Å."}, "free_atom_moment_muB": {"r²SCAN+rVV10": 0.0, "HSE06+rVV10": 0.0, "rev-vdW-DF2": 0.0, "RPBE": 0.0}, "outcome": "In r²SCAN+rVV10 the opening holds the atom 2.7 eV more tightly than the perfect sheet does, so getting away costs more than passing.", "energies": {"barrier_from_above_eV": {"r²SCAN+rVV10": 2.11, "HSE06+rVV10": 1.72, "rev-vdW-DF2": 2.04, "RPBE": 2.14}, "barrier_from_below_eV": {"r²SCAN+rVV10": 2.19, "HSE06+rVV10": 1.89, "rev-vdW-DF2": 2.11, "RPBE": 2.17}, "binding_energy_eV": {"r²SCAN+rVV10": 4.49, "HSE06+rVV10": 4.37, "rev-vdW-DF2": 3.9, "RPBE": 3.36}, "top_over_the_free_atom_eV": {"r²SCAN+rVV10": -2.3, "HSE06+rVV10": -2.48, "rev-vdW-DF2": -1.79, "RPBE": -1.19}, "deepest_minimum_over_the_solid_metal_eV": {"r²SCAN+rVV10": -2.51}, "top_over_the_solid_metal_eV": {"r²SCAN+rVV10": -0.32}, "deepest_minimum_over_an_adatom_on_the_perfect_sheet_eV": {"r²SCAN+rVV10": -2.73, "HSE06+rVV10": -2.79, "rev-vdW-DF2": -2.6, "RPBE": -2.66}, "top_over_an_adatom_on_the_perfect_sheet_eV": {"r²SCAN+rVV10": -0.54, "HSE06+rVV10": -0.9, "rev-vdW-DF2": -0.49, "RPBE": -0.49}}, "agreement": {"barrier_from_above": "The 4 functionals span 0.42 eV (20% of r²SCAN+rVV10's value), and agree on the sign.", "binding_energy": "The 4 functionals span 1.13 eV (25% of r²SCAN+rVV10's value), and agree on the sign.", "top_over_the_free_atom": "The 4 functionals span 1.29 eV (56% of r²SCAN+rVV10's value), and agree on the sign."}, "rates": {"about": "log₁₀ of the passages a second of an atom at the upper landing, by Arrhenius's law with an assumed, and not calculated, attempt frequency of 10¹³ per second. It leaves out getting away on the far side, and the atom's leaving by easier ways.", "at_100_C": {"r²SCAN+rVV10": -15.5, "HSE06+rVV10": -10.2, "rev-vdW-DF2": -14.6, "RPBE": -15.9, "spread_in_decades": 5.7}, "at_400_C": {"r²SCAN+rVV10": -2.8, "HSE06+rVV10": 0.1, "rev-vdW-DF2": -2.3, "RPBE": -3.0, "spread_in_decades": 3.1}}, "landing_from_above": {"height_A": 2.68, "nearest_neighbours_A": {"S": [3.02, 3.05, 3.15], "Mo": [3.26, 3.36]}, "guest_hirshfeld_moment_muB": 0.0, "guest_bader_charge_e": 1.56, "largest_move_of_a_sheet_atom_A": 0.61, "cell_moment_muB": {"r²SCAN+rVV10": 0.0, "HSE06+rVV10": 0.0, "rev-vdW-DF2": 0.0, "RPBE": 0.0}, "highest_filled_and_lowest_empty_level_from_the_upper_vacuum_eV": {"r²SCAN+rVV10": [-4.66, -4.19], "HSE06+rVV10": [-4.89, -4.08]}}, "landing_from_below": {"height_A": -2.86, "nearest_neighbours_A": {"S": [2.87, 2.96, 3.04], "Mo": [3.33, 3.43]}, "guest_hirshfeld_moment_muB": 0.0, "guest_bader_charge_e": 1.56, "largest_move_of_a_sheet_atom_A": 0.57, "cell_moment_muB": {"r²SCAN+rVV10": 0.0, "HSE06+rVV10": 0.0, "rev-vdW-DF2": 0.0, "RPBE": 0.0}, "highest_filled_and_lowest_empty_level_from_the_upper_vacuum_eV": {"r²SCAN+rVV10": [-5.51, -5.05], "HSE06+rVV10": [-5.84, -4.87]}}, "top_of_the_path": {"height_A": -0.46, "nearest_neighbours_A": {"S": [2.71, 2.71, 2.81], "Mo": [3.2, 3.2, 3.34, 3.34, 3.47, 3.47]}, "guest_hirshfeld_moment_muB": 0.0, "guest_bader_charge_e": 1.38, "largest_move_of_a_sheet_atom_A": 1.09, "cell_moment_muB": {"r²SCAN+rVV10": 0.0, "HSE06+rVV10": 0.0, "rev-vdW-DF2": 0.0, "RPBE": 0.0}, "highest_filled_and_lowest_empty_level_from_the_upper_vacuum_eV": {"r²SCAN+rVV10": [-5.85, -5.45], "HSE06+rVV10": [-6.16, -5.3]}, "energy_of_bending_the_sheet_alone_eV": 2.45}, "path": {"about": "From above to below, in r²SCAN+rVV10, without the finer mesh. Energies count from the landing from above, and the images' include the smearing's entropy.", "steps": [{"minimum_eV": 0.0, "height_A": 2.68, "nearest_neighbours_A": {"S": [3.02, 3.05, 3.15], "Mo": [3.26, 3.36]}}, {"hop": "climbed", "top_eV": 0.36, "images_height_A": [2.68, 2.46, 2.1, 1.67, 1.44], "images_eV": [0.0, 0.1, 0.28, 0.36, 0.33], "images_cell_moment_muB": [0.0, 0.0, 0.0, 0.0, 0.0]}, {"minimum_eV": 0.33, "height_A": 1.44, "nearest_neighbours_A": {"S": [2.67, 2.96, 3.17, 3.17], "Mo": [3.25, 3.25, 3.67, 3.68]}}, {"hop": "climbed", "top_eV": 2.11, "images_height_A": [1.44, 1.25, 0.83, 0.23, -0.46, -1.37, -2.05, -2.61, -2.86], "images_eV": [0.33, 0.44, 0.95, 1.76, 2.11, 1.5, 0.7, 0.09, -0.09], "images_cell_moment_muB": [0.0, 0.0, 0.0, 0.0, 0.0, 0.0, 0.0, 0.0, 0.0]}, {"minimum_eV": -0.09, "height_A": -2.86, "nearest_neighbours_A": {"S": [2.87, 2.96, 3.04], "Mo": [3.33, 3.43]}}], "crosses_this_far_from_the_axis_A": 0.1}, "structures": {"about": "Cartesian positions in Å, from r²SCAN+rVV10, of the guest and of 24 of the sheet's atoms about its way.", "cell": [[14.276, 8.242, 0.0], [-14.276, 8.242, 0.0], [0.0, 0.0, 17.0]], "empty": ["Mo 3.17 0.05 -0.02", "S 4.70 -0.86 1.54", "S 4.72 -0.91 -1.57", "S -3.02 1.74 1.44", "S -3.20 1.85 -1.69", "S 1.18 -0.68 0.83", "Mo -1.60 2.76 -0.19", "S 0.07 1.60 -1.20", "S -1.56 4.50 1.46", "Mo 1.65 2.79 -0.08", "S 3.13 1.86 1.53", "S 3.20 1.80 -1.61", "S 1.57 4.56 1.51", "S 1.64 4.57 -1.62", "Mo -1.59 -2.82 -0.08", "S -0.04 -3.64 1.53", "S 0.04 -3.67 -1.61", "Mo 1.54 -2.77 -0.02", "S 3.09 -3.64 1.54", "S 3.15 -3.63 -1.57", "S -3.16 -3.64 1.51", "S -4.68 -0.89 1.46", "Mo -3.19 0.00 -0.19", "S -1.35 -0.86 -1.20"], "landing_from_above": ["Sr 0.11 1.85 2.47", "Mo 3.14 -0.09 0.05", "S 4.72 -0.88 1.60", "S 4.70 -0.97 -1.53", "S -2.84 1.71 1.41", "S -3.18 1.81 -1.73", "S 1.21 -0.68 1.16", "Mo -1.50 2.77 -0.32", "S 0.07 1.82 -1.76", "S -1.49 4.48 1.39", "Mo 1.51 2.83 -0.31", "S 2.96 1.87 1.43", "S 3.17 1.67 -1.62", "S 1.50 4.53 1.41", "S 1.63 4.68 -1.73", "Mo -1.57 -2.80 -0.05", "S -0.06 -3.64 1.59", "S 0.06 -3.63 -1.57", "Mo 1.52 -2.73 0.05", "S 3.09 -3.64 1.59", "S 3.15 -3.59 -1.51", "S -3.18 -3.64 1.52", "S -4.65 -0.91 1.46", "Mo -3.14 -0.04 -0.19", "S -1.22 -0.80 -1.09"], "landing_from_below": ["Sr 1.29 -0.58 -2.57", "Mo 3.17 -0.12 0.14", "S 4.79 -0.91 1.62", "S 4.70 -0.98 -1.51", "S -2.99 1.78 1.41", "S -3.21 1.84 -1.72", "S 1.30 -0.71 1.27", "Mo -1.58 2.78 -0.25", "S 0.03 1.85 -1.70", "S -1.53 4.50 1.41", "Mo 1.51 2.82 -0.22", "S 2.99 1.89 1.47", "S 3.12 1.63 -1.58", "S 1.50 4.54 1.43", "S 1.62 4.62 -1.70", "Mo -1.57 -2.79 -0.02", "S -0.05 -3.64 1.60", "S 0.10 -3.55 -1.57", "Mo 1.58 -2.72 0.10", "S 3.14 -3.68 1.61", "S 3.17 -3.58 -1.50", "S -3.18 -3.63 1.53", "S -4.68 -0.90 1.47", "Mo -3.17 0.01 -0.16", "S -1.25 -0.79 -1.05"], "top_of_the_path": ["Sr 0.18 -0.10 -0.46", "Mo 3.29 -0.11 0.28", "S 4.89 -0.94 1.77", "S 4.73 -1.00 -1.39", "S -2.80 1.62 1.19", "S -3.20 1.85 -1.85", "S 1.67 -0.97 1.75", "Mo -1.53 2.92 -0.43", "S 0.04 2.18 -1.93", "S -1.52 4.50 1.35", "Mo 1.55 2.94 -0.24", "S 2.98 1.91 1.53", "S 3.11 1.59 -1.50", "S 1.50 4.60 1.44", "S 1.65 4.74 -1.73", "Mo -1.76 -2.81 -0.24", "S -0.17 -3.53 1.53", "S 0.17 -3.49 -1.50", "Mo 1.74 -2.79 0.28", "S 3.26 -3.77 1.77", "S 3.23 -3.60 -1.39", "S -3.24 -3.60 1.44", "S -4.66 -0.94 1.35", "Mo -3.29 -0.13 -0.43", "S -1.86 -1.12 -1.93"]}, "run_times": ["relaxation with r²SCAN+rVV10 in our DFT code (3 atoms): 6 s on 8 vCPUs (AMD EPYC).", "starting structures, relaxed by the learned potential PET-MAD-S 1.6 (77 atoms): 66 s on 4 vCPUs (AMD EPYC).", "r²SCAN+rVV10 relaxations in our DFT code, with searches for lower electronic states, 34 runs (77 to 78 atoms): 94 to 876 s each on 16 vCPUs (AMD EPYC, Intel Xeon).", "a search for resting places and paths, by the learned potential PET-MAD-S 1.6 (78 atoms): 752 s on 8 vCPUs (AMD EPYC).", "r²SCAN+rVV10 climbing elastic band in our DFT code, with a search for lower electronic states at its top, 2 runs (78 atoms): 2,804 to 5,531 s each on 16 vCPUs (Intel Xeon).", "single points in our DFT code, with searches for lower electronic states, by r²SCAN+rVV10, rev-vdW-DF2, RPBE, 5 runs (1 to 78 atoms): 79 to 1,925 s each on 16 vCPUs (AMD EPYC, Intel Xeon).", "HSE06+rVV10 single point in our DFT code, started from r²SCAN+rVV10's, with searches for lower electronic states, 3 runs (78 atoms): 56 to 111 s each on one H100.", "single points in our DFT code, with searches for lower electronic states, by r²SCAN+rVV10 (77 atoms): 240 s on 16 vCPUs (AMD EPYC).", "HSE06+rVV10 single point in our DFT code, started from r²SCAN+rVV10's, with searches for lower electronic states, 2 runs (1 to 77 atoms): 13 to 110 s each on one H200.", "r²SCAN+rVV10 relaxation of the solid metal in our DFT code (1 atoms): 110 s on 8 vCPUs (AMD EPYC)."]}